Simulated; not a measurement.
{"formula": "Fr8AmO6", "space_group": "R-3", "property": "magnetic ground state among collinear orders", "method": {"name": "r²SCAN+rVV10", "program": "dft", "known_error": "On compounds of Ce, Yb and the actinides in our tests, it told rightly whether a magnet has a net moment or is an antiferromagnet in 29 of 41, and gave moments to 30 of 43 that have no magnetic order. Its competing phases and elements may have used any of our builds. Put on one zero, their energies agreed within 0.13 meV per atom in nine of ten, but about one magnetic run in fifty ended in another state."}, "notes": ["The moments are spins alone, and a site's is that within a sphere whose radius is about 0.4 of its atom's shortest bond.", "Nearly all the compounds of Am and Fr from which the hull is built are copies of like elements' compounds, so a missing competing phase is likelier than usual.", "A partly filled 5f shell has several states in r²SCAN, and a calculation can end in one that is up to 0.1 eV per atom above the lowest, with another gap and another ranking of the magnetic orders. In our tests, r²SCAN's volumes for metals with moments on americium ran from 4 to 15% too large. In our tests against measurement, r²SCAN bound trivalent americium too weakly, by about 0.8 eV for each Am atom, and tetravalent by 0.4. So it can make americium divalent where it really isn't.", "The moments on americium are the spins alone, without the orbital moment. In trivalent americium, the usual kind, the orbital moment cancels the spin, so americium may really have no moment.", "Without a U, r²SCAN+rVV10 can turn an insulating oxide or halide with moments into a metal.", "r²SCAN+rVV10 can give a metal moments that are too large, or that the real one lacks, and can choose the wrong order."], "caution": "Some of these results are doubtful; see the notes after them.", "values": {"magnetic_order": "antiferromagnetic", "kind_of_order_is_decided_in_this_method": false, "net_moment_μB_per_formula_unit": 0.0, "site_moments_μB": {"Am": [4.69, -4.69], "O": [0.06, -0.06]}, "list_of_orders": [{"order": "the ground state's order (spins opposed in 2/3 of the Am–Am pairs at 7.26 Å and 1/3 at 10.64 Å)", "energy_meV_per_magnetic_atom": -2.8}, {"order": "spins opposed in 2/3 of the Am–Am pairs at 7.26 Å and 2/3 at 10.64 Å", "energy_meV_per_magnetic_atom": -2.6}, {"order": "parallel spins", "energy_meV_per_magnetic_atom": 0}, {"order": "spins opposed in none of the Am–Am pairs at 7.26 Å and all at 10.64 Å", "energy_meV_per_magnetic_atom": 0.3}]}, "structure": {"cell": {"a": 7.263, "c": 29.333}, "sites": [["Fr", "6c", 0, 0, 0.3332], ["Fr", "18f", -0.0009, 0.3332, 0.2302], ["Am", "3a", 0, 0, 0], ["O", "18f", 0.0016, 0.2459, 0.0486]], "relaxed_in": "r²SCAN+rVV10", "starting_structure": "a guess, made by putting other elements into another crystal's structure, with its cell estimated from like compounds, by learned potentials and a fit to DFT's volumes"}, "ground_state": {"method": "r²SCAN+rVV10", "program": "dft", "energy_above_hull_meV_per_atom": 40}, "notes_on_the_results": {"notes": ["By their coarse meshes of k-points, the list's energies can be several meV off.", "The magnetic order is undecided, since the lowest states are too close to rank with confidence. One of them has a net moment of 5.0 μB per formula unit, and the values are for another. Spins are opposed in 2/3 of the Am–Am pairs at 7.26 Å. The spins form alternating (101) layers, 6.1 Å apart. With its spins parallel, the net moment is 4.98 μB per formula unit, which counts the spin outside the spheres too.", "This is the lowest state found from ten collinear starts. The list's distances and energies, per Am, are from rougher runs with fewer k-points, on the structure relaxed from parallel spins. With the full k-points, and relaxed only where that promised a gain, this state lies 2.7 meV per Am below parallel spins. Relaxing this order promised next to no gain, so its structure is the one to which the parallel start relaxed.", "Spin–orbit coupling, which is left out, splits the 5f bands of americium, and DFT can miss strong correlation in them, so the real states at the Fermi level may be quite different.", "A further run with spin–orbit coupling didn't finish."]}}